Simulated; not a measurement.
{"formula": "Ti8GeSi7", "space_group": "P-1", "property": "surface energy and work function", "of": {"face": "(1 -1 1)", "termination": "GeSi3, with 4 Ti at 0.14 Å beneath it as cut"}, "method": {"name": "r²SCAN on a slab", "program": "dft", "known_error": "In our r²SCAN tests, work functions were 0.2 eV too low on average and up to 0.7 (37 faces of 16 crystals), and five elements' mean surface energies within 21% of measurement; compounds' are untested."}, "notes": ["The surface stress is rough: in our test on one face of a metal, it went from 0.8 to 1.9 N/m with the mesh and the thickness.", "The cut breaks 20.4 Ti–Si (2.56 to 2.80 Å), 18.4 Ti–Ti (3.16 to 3.50 Å), 4.1 Ti–Ge (2.60 to 2.82 Å), 2.0 Ge–Si (2.46 Å) and 2.0 Si–Si (2.39 Å) bonds per nm², for the two new faces together.", "The slab is bare and stoichiometric. A learned potential (PET-OMat) chose its cut and starting positions, from which r²SCAN relaxed it. A reconstruction may have been missed, and no other thickness was tried."], "structure": {"cell": {"a": 8.227, "b": 8.233, "c": 8.837, "alpha": 110.16, "beta": 110.12, "gamma": 105.11}, "sites": [["Ti", "2i", 0.0361, 0.2114, 0.3754], ["Ti", "2i", 0.0871, 0.405, 0.1279], ["Ti", "2i", 0.1625, 0.8411, 0.3771], ["Ti", "2i", 0.2143, 0.0393, 0.1246], ["Ti", "2i", 0.2862, 0.4585, 0.872], ["Ti", "2i", 0.3359, 0.6592, 0.6243], ["Ti", "2i", 0.4129, 0.0894, 0.8751], ["Ti", "2i", 0.4608, 0.2888, 0.6227], ["Ge", "2i", 0.2594, 0.7118, 0.1248], ["Si", "2i", 0.0121, 0.4679, 0.625], ["Si", "2i", 0.0934, 0.1368, 0.8748], ["Si", "2i", 0.1565, 0.112, 0.625], ["Si", "2i", 0.2382, 0.7831, 0.8725], ["Si", "2i", 0.344, 0.3869, 0.3751], ["Si", "2i", 0.4068, 0.3622, 0.1249], ["Si", "2i", 0.49, 0.0353, 0.3773]], "relaxed_in": "r²SCAN", "starting_structure": "an ordered model of a disordered alloy, made by putting other elements into a structure from the Materials Project or the Crystallography Open Database and relaxing it with the learned potential PET-OMat", "slab": {"atoms": 96, "thickness_A": 14.6, "surface_cell": {"a": 9.78, "b": 10.01, "gamma": 90.0}}}, "values": {"surface_energy_J_per_m2": 1.51, "work_function_eV": 4.44, "tensile_surface_stress_averaged_over_directions_N_per_m": 2.2, "outer_atoms_move_out_from_slab_middle_A": {"Si": 0.12, "Ge": 0.2}}, "ground_state": {"method": "r²SCAN", "program": "dft", "energy_above_hull_meV_per_atom": 8, "magnetic_order": "none"}, "notes_on_the_results": {"notes": ["Another cut of this face gives 1.55 J/m²."]}, "run_times": {"this_property": ["The learned potential PET-OMat, first guess at the structure, which DFT may not use (32 atoms): 14 s on 4 vCPUs (AMD EPYC).", "The learned potential PET-OMat, screening and relaxations of candidate slabs, 4 runs: from 36 s (at most 112 atoms, 1 face) to 3.9 min (at most 112 atoms, 12 faces) on 16 vCPUs (AMD EPYC), summing to 8.8 min.", "r²SCAN relaxation in a fixed cell, 5 runs (cell with vacuum): from 68 s (64 atoms, 25 k-points, 5 steps) to 2.9 min (64 atoms, 25 k-points, 6 steps) on 16 vCPUs, summing to 9.8 min.", "r²SCAN single point, 8 runs: from 80 s (64 atoms, 49 k-points, cell with vacuum) to 2.8 min (96 atoms, 36 k-points, cell with vacuum) on 16 vCPUs (AMD EPYC), summing to 16 min.", "Together these used 9.3 vCPU-hours.", "These runs were for 5 cuts of its faces together."]}}